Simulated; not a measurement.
{"formula": "BaMgB12", "space_group": "Fm-3m", "property": "electric field gradients and quadrupole couplings", "method": {"name": "r²SCAN", "program": "dft", "known_error": "In our tests on 74 crystals, 83 quadrupole couplings of various elements lay typically 10% from the measured ones, and within 25% four times in five, though small ones can be far off."}, "notes": ["The gradients are for atoms at rest. Vzz is the tensor's principal value of largest size. A coupling is the size of eQVzz/h, for the isotope's tabulated quadrupole moment Q (Stone, IAEA, INDC(NDS)-0833, 2021)."], "caution": "The crystal's structure or ground state is in some doubt; see the notes after the results.", "values": {"sites": {"Ba": {"Vzz_1e21_V_per_m2": 0.0}, "Mg": {"Vzz_1e21_V_per_m2": 0.0}, "B": {"Vzz_1e21_V_per_m2": -1.15, "asymmetry": 0.1, "Vzz_axis": "along ⟨100⟩ (towards a neighbouring B)", "isotope": "11B", "quadrupole_coupling_size_MHz": 1.13, "highest_NQR_line_MHz": 0.567}}}, "structure": {"cell": {"a": 8.377}, "sites": [["Ba", "4a", 0, 0, 0], ["Mg", "4b", 0.5, 0.5, 0.5], ["B", "48g", 0.1017, 0.25, 0.25]], "relaxed_in": "r²SCAN", "starting_structure": "a calculated one from the Alexandria database"}, "ground_state": {"method": "r²SCAN", "program": "dft", "energy_above_hull_meV_per_atom": 79, "magnetic_order": "none"}, "notes_on_the_results": {"notes": ["Among the atoms of B, Vzz lies along 3 different directions.", "By Löwdin's projections, B's p orbital along the axis of Vzz holds 0.93 electrons, and the two across it 0.79 each on average. These counts move charge from anions to cations, so they compare only between sites with like neighbours, and to about 0.03 electron. In our tests an imbalance of under 0.2 electron followed the gradient poorly.", "The remaining notes are on the crystal's structure and ground state.", "In r²SCAN, a gap as narrow as this crystal's is often half the real one, or less."]}, "run_times": {"this_property": ["r²SCAN single point with electric field gradients (14 atoms, 7×7×7 k-mesh): 5 s on 4 vCPUs (Intel Xeon).", "r²SCAN single point (14 atoms, 7×7×7 k-mesh): 7 s on 4 vCPUs (Intel Xeon).", "Together these used 48 vCPU-seconds."]}}